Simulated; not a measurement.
{"formula": "FePd2Au", "space_group": "R3m", "property": "relaxed structure and formation energy", "method": {"name": "r²SCAN", "program": "dft", "known_error": "On magnetic metals in our tests, it missed measured formation enthalpies by 0.08 eV per atom and volumes by 2% on average. Its competing phases and elements may have used any of our builds. Put on one zero, their energies agreed within 0.13 meV per atom in nine of ten, but about one magnetic run in fifty ended in another state."}, "notes": ["A learned potential took the relaxation's first steps, and DFT finished it. No distortion of lower symmetry was looked for, except any that an order of spins or orbitals brings, so the crystal may be unstable against one.", "The values with spin–orbit coupling rest on a further run, with no atom moved and the spins started along c. All the others leave it out.", "The hull is built from a list of measured and predicted phases of these elements, in the same method. Most of those were relaxed by a learned potential and then loosely by DFT, which in a few left the potential's cell as it was.", "In our tests the cohesive energies of 22 transition metals missed by 0.4 eV per atom on average, and a compound carries its elements' errors in proportion.", "The states at the Fermi level are averaged over about 0.1 eV.", "A label such as Pd1 counts that element's sites, in the structure's order.", "The formation energy is relative to ferromagnetic bcc Fe, fcc Pd (ferromagnetic in r²SCAN, unlike the real metal; the moments lower that metal by about 10 meV per Pd atom) and fcc Au.", "r²SCAN puts the magnetic metals Cr, Fe and Co too low in energy beside many of their compounds, so one that has been made can seem unstable, most of all where that element is among its competing phases. In our tests, the formation energies of CoSb, Co₂P, Zr₂Co, HfCo₂, FeGe, FeSi and Cr₃Si lay about 0.1 to 0.2 eV per atom above measured ones, but those of Pt's alloys with Cr or Fe (CrPt₃, FePt, FePt₃ and Fe₃Pt) lay about as far below.", "r²SCAN can give a metal moments that are too large, or that the real one lacks, and can choose the wrong order."], "caution": "Some of these results are doubtful; see the notes after them.", "values": {"formation_energy_eV_per_atom": -0.09, "energy_above_hull_meV_per_atom": 70, "cohesive_energy_eV_per_atom": 4.16, "band_gap_eV": 0.0, "states_at_fermi_level_per_eV_per_atom": 0.59, "unenhanced_sommerfeld_coefficient_mJ_per_K2_per_mol_of_atoms": 1.38, "density_g_per_cm3": 12.81, "volume_Å3_per_atom": 15.1, "magnetic_order": "ferromagnetic", "kind_of_order_is_decided_in_this_method": false, "net_moment_μB_per_formula_unit": 3.79, "formation_energy_with_spin_orbit_eV_per_atom": -0.092, "band_gap_with_spin_orbit_eV": 0.0, "states_at_fermi_level_with_spin_orbit_per_eV_per_atom": 0.6, "dimensions_of_bonding": 3, "is_polar": true, "nearest_neighbours_Å": {"Fe–Pd": 2.6, "Au–Au": 2.79}, "neighbours": {"Fe": "6 Pd at 2.60 Å and 6 Fe at 2.79 Å [cuboctahedron]", "Pd1": "3 Fe at 2.60 Å, 6 Pd at 2.79 Å and 3 Au at 2.92 Å [anticuboctahedron]", "Pd2": "3 Fe at 2.60 Å, 6 Pd at 2.79 Å and 3 Au at 2.91 Å [cuboctahedron]", "Au": "6 Au at 2.79 Å and 6 Pd (3 at 2.91 and 3 at 2.92 Å) [anticuboctahedron]"}, "lowest_mixture_of_other_formulas": [{"formula": "FePd3Au2", "space_group": "Cmmm", "share_of_atoms": 0.75, "formation_energy_eV_per_atom": -0.146, "structure_is_by_analogy": true}, {"formula": "FePd2", "space_group": "I4/mmm", "share_of_atoms": 0.15, "formation_energy_eV_per_atom": -0.161, "structure_is_from": "Alexandria"}, {"formula": "Fe3Pd", "space_group": "P4/nmm", "share_of_atoms": 0.1, "formation_energy_eV_per_atom": -0.07, "structure_is_from": "our own calculations"}], "energy_above_that_mixture_meV_per_atom": 51}, "structure": {"cell": {"a": 2.79, "c": 26.87}, "sites": [["Fe", "3a", 0, 0, 0], ["Pd", "3a", 0, 0, 0.4095], ["Pd", "3a", 0, 0, 0.5905], ["Au", "3a", 0, 0, 0.1669]], "relaxed_in": "r²SCAN", "before_relaxation": {"source": "a calculated one from the Alexandria database", "space_group": "R3m", "cell": {"a": 2.817, "c": 27.007}, "sites": [["Fe", "3a", 0, 0, 0], ["Pd", "3a", 0, 0, 0.4095], ["Pd", "3a", 0, 0, 0.5906], ["Au", "3a", 0, 0, 0.1668]]}}, "notes_on_the_results": {"notes": ["The crystal lies 70 meV per atom above another structure of this formula, one from OQMD in space group P4/mmm. That structure has a formation energy of −0.160 eV per atom and 15.1 Å³ per atom, and is listed with 4 atoms in its primitive cell. On its own mesh of k-points, that structure's gap is zero in r²SCAN.", "The magnetic order is undecided, since the lowest states are too close to rank with confidence."]}, "run_times": {"relaxation_and_ground_state": ["The learned potential PET-OMat, first guess at the structure, which DFT may not use (4 atoms): 10 s on 4 vCPUs (AMD EPYC).", "r²SCAN single point, 6 runs: from 8 s (4 atoms, 128 k-points, spin-polarised) to 29 s (4 atoms, 1,600 k-points, spin-polarised, light settings) on 4 vCPUs (Intel Xeon), summing to 1.8 min.", "r²SCAN single point, 5 runs (spin-polarised): from 15 s (16 atoms, 196 k-points, light settings) to 1.8 min (16 atoms, 400 k-points, light settings) on 16 vCPUs, summing to 3.9 min.", "r²SCAN relaxation (4 atoms, 675 k-points, spin-polarised, 5 steps): 28 s on 4 vCPUs (Intel Xeon).", "r²SCAN relaxation, 2 runs (spin-polarised): 20 s (8 atoms, 308 k-points, 6 steps) and 59 s (4 atoms, 3,456 k-points, 5 steps) on 16 vCPUs (Intel Xeon).", "r²SCAN single point, 3 runs (8 atoms, spin-polarised): from 24 s (392 k-points, light settings) to 91 s (784 k-points) on 16 vCPUs (Intel Xeon), summing to 2.5 min.", "r²SCAN relaxation (8 atoms, 784 k-points, spin-polarised, 5 steps): 6.0 min on 16 vCPUs (Intel Xeon).", "r²SCAN single point with band energies (4 atoms, 3,456 k-points, bands at 338 k-points, spin-polarised): 53 s on 16 vCPUs (Intel Xeon).", "r²SCAN single point with density of states (4 atoms, 2,646 k-points, spin-polarised): 34 s on 16 vCPUs (Intel Xeon).", "r²SCAN+SOC single point with density of states (4 atoms, 2,646 k-points): 57 s on 16 vCPUs (Intel Xeon).", "Together these used 4.5 vCPU-hours."]}}